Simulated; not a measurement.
{"material": "amorphous SiO₂/largely crystalline HfO₂ with an oxide layer of Ba, at 3.6×10¹⁴ cations/cm²", "family": "thinner and thicker dipole layers between amorphous silica and largely crystalline hafnia", "design": {"dopant": "Ba", "codopant": null, "share": 50, "cations": 4}, "added_cations_1e14_per_cm2": {"Ba": 3.63}, "method": "Learned potentials made this structure. NEP89 quenched the two films, and PET-MAD relaxed them, and then, with every mass set to 25 u, melted the middle of the stack at 5000 K, held it at 3200 K for 4.5 ps, cooled it to 1400 K in 9 ps and then to 100 K, and relaxed it. r²SCAN at 500 eV (PAW, Γ point, dipole correction) then relaxed it for up to 12 steps, towards 0.12 eV/Å. Atoms tagged 0 stayed where the potentials put them, and those tagged 2 moved as one body. The undoped stacks' and crystalline oxides' values were calculated beforehand in the DFT code, with the same PAW files. A threshold shift is the vacuum step of a blank, which is the same stack with a layer of HfO₂, less this stack's. The blank's layer has as many cations as this one. What HSE06 adds to the blank is taken from a blank with eight. No cell was tested for whether bonds still join the silica to the hafnia.", "check_against_measurements": "At this dose the method failed its check. With La, Al and Y, mean shifts from the blank were 0.165 V off, where predicting no shift gives 0.166, though the three came out in the measured order. From the stack with no layer, which wasn't the check's zero, they were 0.05 V off. The measured values were interpolated or scaled from other doses, and the other elements and quantities are unchecked at this one. No measured shift was compared for Ba.", "limits": "There is no silicon channel, gate metal or fixed charge, and the layer was put at the interface by hand. The potentials have no explicit long-range electrostatics. PET-MAD's energies favour large dipoles more than r²SCAN's do, so it probably exaggerates differences between layers. The slab's free faces can set its gap. The melt's height is fixed by an assumed volume for each oxide, which the added thickness mostly repeats.", "note": "This is one small glass. Its step scatters from glass to glass by 0.6 to 1.2 V, depending on the layer, so only the mean of many is a prediction. A state's shares are as the DFT code divides it among the atoms, and another division would give other shares.", "zero_of_the_shifts": "The blank only adds HfO₂ to HfO₂, which should shift nothing, yet its vacuum step lies 0.21 ± 0.05 V from that of the stack with no layer, for an unknown cause. So the zero of these shifts is unsure by about that much, and those from the blank were mostly more negative than the measured ones.", "threshold_shift_of_all_cells_V": {"mean": -0.871, "standard_error": 0.087, "cells": 127, "mean_from_the_stack_with_no_layer": -0.658}, "r2SCAN": {"vacuum_step_hafnia_less_silica_eV": -0.979, "slab_gap_eV": 3.786, "highest_filled_state_shares": {"O": 0.93, "Si": 0.0, "Hf": 0.05, "Ba": 0.02}, "lowest_empty_state_shares": {"O": 0.6, "Si": 0.03, "Hf": 0.2, "Ba": 0.17}, "threshold_shift_V": -0.449, "largest_force_left_eV_per_angstrom": 1.278, "dopants": {"Ba": {"effective_coordination_number": 5.08, "oxygen_bond_angstrom": 2.652, "share_of_its_oxygens_on_Si": 0.5, "share_of_its_oxygens_on_Hf": 0.67}}, "Si_O_Si_bridges": 43, "oxygens_on_one_Si": 10, "O_O_bonds": 0}, "structure_from_the_learned_potentials": {"cell_angstrom": [10.5, 10.5, 28.0], "elements": "O O O O O Si Si O O O O O O O Si O O Si O O O Si Si Si Si O O Si O O O Si O Si O O O O O O O Si O O O Si O Si O O Si Si O O Si O Si O O Si Si O O O Si O Si O O Si O Si O O O O Hf Hf O Hf Hf O O O O O O O O Hf O O Hf Hf O Hf O Hf Hf O O O Hf O Hf Hf O Hf O Hf O O O O Hf O Hf Hf O Hf O Hf O Hf O O O O O O O O O O O O O O O Hf Hf Hf O O O O Ba Ba Ba O Ba O", "tags": "00010000110000011110000101110100111110010010011010111110110100111001111021121221221111122221212221111121122211212212122211121112221211222121211211111111", "positions_angstrom": [[8.595, 2.858, 5.158], [7.49, 2.323, 7.468], [4.572, 2.184, 7.752], [3.473, 8.4, 13.362], [8.938, 7.068, 8.409], [7.246, 3.088, 6.059], [4.482, 1.883, 6.163], [7.182, 4.684, 6.342], [8.539, 2.215, 11.563], [4.597, 0.176, 9.498], [0.291, 10.341, 7.822], [3.583, 8.041, 5.706], [9.866, 8.601, 6.116], [5.073, 6.066, 6.27], [10.054, 2.414, 5.76], [10.065, 4.375, 11.547], [2.444, 3.795, 12.185], [4.889, 1.734, 9.297], [4.101, 2.697, 10.332], [5.875, 2.416, 5.479], [7.478, 7.368, 6.308], [3.532, 6.531, 6.31], [8.811, 2.454, 8.39], [2.772, 9.423, 12.263], [6.568, 6.095, 6.845], [8.866, 3.706, 9.356], [1.993, 0.6, 9.63], [6.327, 3.881, 12.468], [2.935, 6.519, 7.831], [3.354, 5.079, 9.967], [10.207, 0.818, 5.422], [3.209, 9.513, 6.294], [4.861, 4.526, 12.19], [10.37, 8.6, 11.558], [1.645, 0.706, 17.474], [5.649, 2.708, 15.472], [9.033, 1.138, 9.314], [2.65, 5.409, 5.496], [6.499, 6.269, 8.466], [6.467, 1.801, 9.826], [4.184, 0.282, 5.918], [2.167, 3.931, 6.037], [0.851, 5.554, 9.425], [8.343, 9.506, 7.935], [10.048, 2.59, 7.37], [7.72, 6.807, 9.457], [6.161, 2.21, 12.416], [9.527, 10.202, 8.832], [8.726, 6.004, 10.469], [0.786, 3.398, 5.334], [3.636, 4.012, 11.174], [1.22, 9.764, 18.144], [9.954, 9.329, 10.15], [3.081, 8.924, 10.7], [10.351, 5.762, 10.656], [2.064, 4.099, 7.672], [3.095, 9.995, 9.418], [3.066, 0.431, 12.594], [1.741, 9.798, 5.698], [8.649, 3.766, 10.95], [8.673, 8.107, 7.14], [3.147, 9.31, 7.896], [0.349, 7.047, 11.481], [6.488, 8.15, 13.024], [7.393, 8.763, 11.845], [3.262, 2.797, 5.633], [2.335, 5.307, 8.742], [7.166, 8.011, 10.408], [7.206, 10.389, 11.673], [7.066, 1.449, 11.277], [8.946, 8.57, 12.395], [0.245, 10.005, 6.232], [3.824, 2.766, 22.775], [1.935, 4.514, 16.976], [4.652, 4.573, 17.211], [1.382, 2.765, 22.836], [8.668, 1.105, 18.566], [2.531, 4.514, 22.41], [9.032, 8.014, 20.822], [3.431, 1.06, 18.789], [10.443, 6.264, 21.312], [9.072, 9.77, 22.772], [4.538, 8.115, 17.037], [1.045, 9.353, 12.345], [2.297, 2.778, 18.832], [7.715, 9.764, 18.754], [4.912, 9.68, 19.162], [9.072, 2.769, 22.774], [6.63, 2.767, 22.829], [2.53, 1.014, 22.409], [6.311, 1.017, 21.011], [10.141, 6.273, 19.191], [7.777, 4.516, 22.403], [0.745, 6.229, 17.55], [1.382, 9.763, 22.834], [10.445, 2.766, 21.306], [9.034, 1.023, 20.818], [5.095, 8.252, 14.507], [0.691, 2.8, 17.526], [2.393, 9.765, 19.297], [4.645, 0.975, 17.298], [7.146, 4.307, 11.141], [2.531, 8.013, 22.412], [7.573, 2.8, 18.883], [5.976, 6.285, 17.393], [5.193, 6.267, 21.302], [6.307, 4.517, 21.012], [7.778, 8.015, 22.404], [7.145, 7.972, 17.092], [5.962, 2.803, 17.375], [3.784, 1.017, 20.824], [7.548, 6.299, 18.935], [6.631, 6.267, 22.827], [3.824, 9.769, 22.781], [6.043, 9.807, 17.403], [3.782, 8.02, 20.825], [8.663, 7.944, 18.535], [7.78, 1.017, 22.401], [1.059, 1.016, 21.02], [10.446, 9.764, 21.305], [9.976, 4.527, 17.205], [8.579, 4.549, 18.693], [4.798, 2.8, 19.165], [5.193, 2.766, 21.303], [2.341, 6.278, 18.856], [7.196, 4.626, 17.092], [9.715, 1.59, 16.9], [1.057, 4.517, 21.024], [1.384, 6.264, 22.842], [3.827, 6.267, 22.778], [5.613, 6.481, 15.266], [6.632, 9.767, 22.83], [9.718, 7.36, 16.867], [7.158, 1.057, 17.138], [9.028, 4.522, 20.819], [3.78, 4.52, 20.822], [9.072, 6.266, 22.783], [10.138, 2.762, 19.191], [1.059, 8.011, 21.023], [3.479, 8.024, 18.738], [5.193, 9.767, 21.306], [3.387, 4.511, 18.714], [5.953, 9.796, 15.322], [6.309, 8.018, 21.013], [4.852, 6.349, 19.121], [10.259, 9.757, 18.878], [3.857, 4.191, 14.712], [8.224, 6.293, 14.754], [7.538, 1.405, 14.646], [7.149, 4.297, 13.742], [1.169, 1.696, 11.6], [1.639, 8.323, 17.472]]}, "structure_after_r2SCAN": {"cell_angstrom": [10.5, 10.5, 28.0], "elements": "O O O O O Si Si O O O O O O O Si O O Si O O O Si Si Si Si O O Si O O O Si O Si O O O O O O O Si O O O Si O Si O O Si Si O O Si O Si O O Si Si O O O Si O Si O O Si O Si O O O O Hf Hf O Hf Hf O O O O O O O O Hf O O Hf Hf O Hf O Hf Hf O O O Hf O Hf Hf O Hf O Hf O O O O Hf O Hf Hf O Hf O Hf O Hf O O O O O O O O O O O O O O O Hf Hf Hf O O O O Ba Ba Ba O Ba O", "tags": "00010000110000011110000101110100111110010010011010111110110100111001111021121221221111122221212221111121122211212212122211121112221211222121211211111111", "positions_angstrom": [[8.595, 2.858, 5.158], [7.49, 2.323, 7.468], [4.572, 2.184, 7.752], [3.042, 7.737, 13.091], [8.938, 7.068, 8.409], [7.246, 3.088, 6.059], [4.482, 1.883, 6.163], [7.182, 4.684, 6.342], [8.479, 2.242, 11.557], [4.533, 0.163, 9.536], [0.291, 10.341, 7.822], [3.583, 8.041, 5.706], [9.866, 8.601, 6.116], [5.073, 6.066, 6.27], [10.054, 2.414, 5.76], [10.046, 4.349, 11.538], [2.325, 3.862, 12.083], [4.838, 1.722, 9.308], [3.993, 2.641, 10.358], [5.875, 2.416, 5.479], [7.478, 7.368, 6.308], [3.532, 6.531, 6.31], [8.811, 2.454, 8.39], [2.616, 8.995, 12.112], [6.568, 6.095, 6.845], [8.78, 3.701, 9.364], [1.947, 0.536, 9.758], [6.208, 3.882, 12.52], [2.935, 6.519, 7.831], [3.396, 5.077, 9.924], [10.207, 0.818, 5.422], [3.209, 9.513, 6.294], [4.762, 4.54, 12.189], [10.232, 8.558, 11.532], [0.32, 1.397, 17.502], [4.628, 3.47, 15.401], [9.035, 1.139, 9.311], [2.65, 5.409, 5.496], [6.499, 6.269, 8.466], [6.404, 1.845, 9.815], [4.184, 0.282, 5.918], [2.167, 3.931, 6.037], [0.863, 5.544, 9.443], [8.343, 9.506, 7.935], [10.048, 2.59, 7.37], [7.709, 6.806, 9.457], [6.055, 2.215, 12.378], [9.527, 10.202, 8.832], [8.705, 5.955, 10.437], [0.786, 3.398, 5.334], [3.584, 4.015, 11.14], [-0.11, 10.472, 18.197], [9.879, 9.273, 10.118], [2.945, 8.725, 10.524], [10.33, 5.726, 10.655], [2.064, 4.099, 7.672], [3.046, 9.949, 9.412], [3.336, -0.202, 12.758], [1.741, 9.798, 5.698], [8.596, 3.794, 10.968], [8.673, 8.107, 7.14], [3.147, 9.31, 7.896], [0.277, 7.028, 11.48], [6.291, 8.454, 13.032], [7.299, 8.822, 11.826], [3.262, 2.797, 5.633], [2.335, 5.307, 8.742], [7.101, 7.957, 10.446], [7.176, 10.418, 11.541], [7.024, 1.488, 11.264], [8.832, 8.565, 12.375], [0.245, 10.005, 6.232], [2.453, 3.467, 22.828], [0.592, 5.216, 17.087], [3.345, 5.291, 17.16], [0.011, 3.466, 22.888], [7.306, 1.788, 18.658], [1.16, 5.216, 22.463], [7.661, 8.716, 20.874], [2.137, 1.751, 18.805], [9.072, 6.965, 21.364], [7.701, 10.471, 22.824], [3.302, 8.701, 17.238], [0.95, 9.307, 12.262], [0.962, 3.456, 18.892], [6.354, 10.457, 18.864], [3.551, 10.453, 19.197], [7.701, 3.47, 22.826], [5.259, 3.468, 22.881], [1.16, 1.716, 22.462], [4.94, 1.718, 21.063], [8.791, 6.954, 19.259], [6.406, 5.218, 22.455], [-0.566, 6.927, 17.648], [0.011, 10.464, 22.887], [9.074, 3.468, 21.358], [7.663, 1.724, 20.87], [4.604, 8.79, 14.132], [-0.624, 3.492, 17.603], [1.043, 10.475, 19.361], [3.311, 1.69, 17.247], [7.11, 4.358, 11.258], [1.16, 8.715, 22.464], [6.211, 3.494, 18.905], [4.683, 7.014, 17.491], [3.822, 6.968, 21.354], [4.936, 5.218, 21.064], [6.407, 8.717, 22.456], [5.86, 8.687, 17.222], [4.657, 3.479, 17.322], [2.413, 1.718, 20.876], [6.208, 6.988, 19.011], [5.26, 6.968, 22.88], [2.453, 10.47, 22.834], [4.703, 10.444, 17.438], [2.412, 8.722, 20.877], [7.342, 8.649, 18.624], [6.41, 1.718, 22.454], [-0.312, 1.717, 21.072], [9.076, 10.466, 21.357], [8.63, 5.224, 17.24], [7.242, 5.229, 18.766], [3.453, 3.5, 19.172], [3.822, 3.468, 21.355], [1.005, 6.965, 18.945], [5.902, 5.331, 17.158], [8.386, 2.253, 16.984], [-0.314, 5.218, 21.077], [0.013, 6.965, 22.894], [2.456, 6.968, 22.83], [4.731, 7.193, 15.268], [5.261, 10.469, 22.882], [8.418, 8.062, 16.959], [5.817, 1.697, 17.227], [7.658, 5.224, 20.871], [2.409, 5.222, 20.874], [7.701, 6.967, 22.835], [8.777, 3.482, 19.242], [-0.312, 8.712, 21.075], [2.116, 8.704, 18.821], [3.822, 10.469, 21.358], [2.087, 5.195, 18.714], [4.838, 10.322, 15.314], [4.938, 8.719, 21.065], [3.504, 6.968, 19.198], [8.921, 10.461, 18.923], [3.088, 5.161, 14.438], [7.267, 6.385, 15.14], [6.738, 1.8, 14.946], [6.982, 4.217, 13.856], [1.374, 1.542, 11.875], [0.324, 9.024, 17.536]]}, "run_times": ["melt and quench of 2 cells with the learned potential PET-MAD, 64 runs (152 atoms): 2,449 to 5,325 s each on 4 vCPUs (AMD EPYC, Intel Xeon).", "r²SCAN relaxation, 127 runs (152 atoms): 85 to 1,193 s each on 16 vCPUs (AMD EPYC, Intel Xeon).", "HSE06 single point, 4 runs (152 atoms): 328 to 542 s each on 16 vCPUs (AMD EPYC)."]}